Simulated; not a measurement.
{"formula": "Ta2C", "space_group": "Pnnm", "property": "phonon-limited electrical resistivity", "method": {"name": "Harmonic phonons and their coupling to the electrons by linear response in r²SCAN, without spin–orbit coupling, and then the Boltzmann equation, whose result our own script scales to the converged plasma energy", "program": "dft", "known_error": "In our tests it gave 0.35 to 1.6 times the measured resistivities of 37 compounds, and typically 0.85 times."}, "notes": ["The mesh of phonons stands for a supercell 11 Å wide. The electrons' smearing of 0.4 eV, with which the phonons were calculated, can hide a weak charge-density wave. For the sums over the Fermi surface, the phonons and their coupling were interpolated onto a much denser mesh.", "The resistivity that is given without an axis is the inverse of the conductivity's mean over directions, the mean free path is a mean too, and the plasma energy a root mean square.", "Spin–orbit coupling is left out, which may matter with Ta.", "In our tests on 20 superconductors, λ in r²SCAN was typically 1.5 times the value inferred from experiment."], "caution": "Some of these results are doubtful; see the notes after them.", "values": {"resistivity_300K_microohm_cm": 21, "resistivity_by_axis_300K_microohm_cm": {"a": 21, "b": 20, "c": 22}, "resistivity_rise_300K_percent_per_K": 0.4, "resistivity_77K_microohm_cm": 2.9, "resistivity_of_8nm_wire_along_best_of_three_axes_300K_microohm_cm": 45, "current_weighted_mean_free_path_300K_nm": 12, "drude_lifetime_300K_fs": 21, "electronic_thermal_conductivity_by_wiedemann_franz_300K_W_per_m_K": 35, "plasma_energy_eV": 3.3, "plasma_energy_by_axis_eV": {"a": 3.4, "b": 3.4, "c": 3.2}, "root_mean_square_fermi_speed_1e6_m_per_s": 0.51, "states_of_both_spins_at_fermi_level_per_eV_per_atom": 0.23, "electron_phonon_coupling_lambda": 0.22, "transport_electron_phonon_coupling": 0.23, "phonon_energy_below_which_half_of_the_transport_coupling_lies_meV": 19, "phonon_energy_below_which_half_of_the_resistivity_at_77K_lies_meV": 18}, "measured": ["Measured on Ta2C (hexagonal): resistivity 80 μΩ cm.", "Measured on TaC0.50 (alloy, β (hexagonal Ta2C)): resistivity 80.25 μΩ cm.", "Measured on Ta2C (hexagonal L'3 type, P63/mmc): resistivity 80 μΩ cm."], "structure": {"cell": {"a": 4.902, "b": 5.511, "c": 3.06}, "sites": [["Ta", "4g", 0.2419, 0.3449, 0], ["C", "2a", 0, 0, 0]], "relaxed_in": "r²SCAN", "starting_structure": "a calculated one from the Alexandria database"}, "ground_state": {"method": "r²SCAN", "program": "dft", "energy_above_hull_meV_per_atom": 44, "magnetic_order": "none"}, "notes_on_the_results": {"notes": ["A separate calculation in PBEsol, with spin–orbit coupling, gave 34 μΩ cm at 300 K, so either value may be well off.", "In μΩ cm, the resistivity is 1207 times the transport coupling, λ_tr, over the square of the plasma energy in eV, times 0.88 for how fully 300 K excites the phonons, and times 0.97 for the rest: the current favours the states that scatter least, and the bands change within kT of the Fermi level. The rise with temperature and the value at 77 K are by Ziman's formula, which at 77 K lay 10 to 80% above the full Boltzmann equation in our tests.", "The wire is a square one along b, the best of three directions at right angles, whose walls scatter every electron diffusely. Wires in other directions may differ: in our two tests on cubic metals, they gave up to 7% more in NiAl, and about twice as much in ReO₃.", "The mean free path isn't scaled to the converged plasma energy, and its convergence with the mesh for the Fermi surface wasn't checked. With an eighth of the points on the mesh for the Fermi surface, the resistivity comes out 1% higher, and the wire's differs by under 1%. The full mesh's density of states is within 3% of the converged one. The phonons' own mesh wasn't refined. At q = (0, 0.5, 0), q = (0, 0.5, 0.5), q = (0.5, 0.5, 0) and q = (0.5, 0.5, 0.5) in the reciprocal axes of the cell that is given, where a distortion would double the primitive cell, the phonons are merely interpolated, so an instability there could be missed.", "The remaining notes are on the crystal's structure and ground state.", "The crystal lies 44 meV per atom above another structure of this formula, a measured one (COD 8101059) in space group P-3m1."]}, "run_times": {"this_property": ["r²SCAN single point, 2 runs (6 atoms): 5 s (108 k-points) and 8 s (1,078 k-points) on 4 vCPUs (AMD EPYC).", "r²SCAN relaxation (6 atoms, 450 k-points, 5 steps): 10 s on 4 vCPUs (AMD EPYC).", "r²SCAN DFPT electron–phonon coupling with its ground state, Boltzmann resistivity and Eliashberg equations (6 atoms, 432 k-points, 16-point q-mesh, 8,192-point fine k- and q-mesh): 12 min on 60 vCPUs (Intel Xeon).", "Together these used 12 vCPU-hours."]}}